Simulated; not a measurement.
{"formula": "CoICl", "space_group": "Pna2_1", "property": "refractive index and optical absorption", "method": {"name": "r²SCAN+U+rVV10 by independent particles, moved to HSE06's gap, without excitons, local fields, phonons or spin–orbit coupling", "program": "dft", "known_error": "We have no test on magnets, and in our tests on 54 other crystals with direct gaps over 1.2 eV, it missed the refractive index measured below the gap by 3% on average."}, "notes": ["In a magnet one shift for all transitions is crude, and those within an ion's own shell, which colour many such crystals, are missing. If p, d or f levels of I form a band edge, spin–orbit coupling mixes them, which can brighten a weak or forbidden transition, though not one that parity forbids.", "Spin–orbit coupling, which is left out, narrows the band gap by an estimated 0.07 eV, and may move the onsets by as much.", "The onsets share the error of HSE06's gap. In our tests on 44 magnetic insulators of 3d metals, HSE06 missed the measured gap, mostly an edge of absorption, by 0.7 eV on average, and was usually too wide.", "The remaining notes are on the crystal's structure and ground state.", "In our tests on five chlorides and bromides, the gap in r²SCAN with a U was up to 1.5 eV too narrow.", "r²SCAN+U+rVV10 can choose the wrong magnetic order, or give one to a crystal that really has none."], "values": {"refractive_index_at_long_wavelengths": 1.96, "electronic_permittivity": 3.83, "refractive_index_at_589_nm": 2.04, "refractive_index_at_589_nm_by_polarisation": {"along a": 1.99, "along b": 2.03, "along c": 2.09}, "birefringence_at_long_wavelengths": 0.075, "birefringence_at_589_nm": 0.094, "abbe_number": 14, "onset_of_direct_absorption_at_1_per_μm_eV": 3.3, "onset_above_band_gap_eV": 0.12, "onset_of_direct_absorption_at_10_per_μm_eV": 3.44, "direct_absorption_at_589_nm_per_μm": 0, "efficiency_of_an_ideal_solar_cell_0.5_μm_thick_by_direct_absorption_percent": 2.2}, "structure": {"cell": {"a": 6.678, "b": 8.245, "c": 6.686}, "sites": [["Co", "4a", 0.0885, 0.1387, 0], ["I", "4a", 0.0935, 0.1254, 0.3902], ["Cl", "4a", 0.0874, 0.641, 0.3886]], "relaxed_in": "r²SCAN+U+rVV10 (U = 2.3 eV on Co)", "starting_structure": "a calculated one, made by putting other elements into a structure from the Materials Project or the Crystallography Open Database and relaxing it with the learned potential PET-OMat"}, "ground_state": {"method": "r²SCAN+U+rVV10", "program": "dft", "energy_above_hull_meV_per_atom": 59, "magnetic_order": "antiferromagnetic"}, "notes_on_the_results": {"notes": ["Every transition is moved up by 0.84 eV, which makes the least direct gap 3.18 eV, as in HSE06. That is also its band gap.", "The transition across r²SCAN+U+rVV10's least direct gap, at Γ, is weak: its Kane energy 2|p|²/m is 0.01 eV, as a mean over polarisations (0.04 along a, 0.00 along b and 0.00 along c). The first transition at that point whose mean Kane energy is 1 eV or more lies 2.31 eV higher.", "The polarisations' onsets lie close together: their spread, from where one reaches 1 per μm to where all do, is 0.03 eV.", "Up to 10 eV, the mean ε₂, smoothed by 0.1 eV, has peaks of 2.3 at 3.6 eV, 3.4 at 7.0 eV and 5.1 at 8.7 eV.", "Sunlight (AM1.5G) offers 1.1 mA/cm² above the band gap of 3.18 eV, of which a film 500 nm thick on a mirror, with no reflection at its front, absorbs 0.8. With only the radiative loss of a perfect absorber with that gap, a film's efficiency would be 2.2%."]}, "run_times": {"this_property": ["HSE06 single point with band energies (12 atoms, 3×3×3 k-mesh, bands at 7 k-points, spin-polarised): 88 s on 16 vCPUs (Intel Xeon).", "r²SCAN+U+rVV10 single point with independent-particle optics (12 atoms, 96 k-points, 48-point k-mesh for the optics, 167 bands, k·p interpolation between the k-points, spin-polarised): 50 s on 16 vCPUs (AMD EPYC).", "r²SCAN+U+rVV10 single point with independent-particle optics (12 atoms, 96 k-points, 1 k-point for the optics, 44 empty bands, spin-polarised): 2.5 min on 16 vCPUs (Intel Xeon).", "Together these used 77 vCPU-minutes."]}}